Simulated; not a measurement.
{"formula": "Fe4Co3", "space_group": "I4/mmm", "property": "optical response and colour of a metal", "method": {"name": "r²SCAN", "program": "dft", "known_error": "In our tests on 21 metals, its reflectance near 633 nm missed the measured one by 4 percentage points in the median, but by 19 to 28 in copper, TiN and AuAl₂, and in an earlier test by 38 in VN."}, "notes": ["The spectrum is that of independent particles, without local fields or spin–orbit coupling. The free electrons' damping isn't calculated, but taken as 0.1 eV. The transitions between bands are smeared by 0.1 eV, and their lifetimes, which would smooth peaks and dips, are left out.", "A reflectance is a flat surface's at normal incidence, and the colour is that of its mirror reflection in daylight. They and ε are means over polarisations. The film is free-standing and has that mean ε, and the sunlight is AM1.5G. The sphere is far smaller than the wavelength, and a value for a range is a mean over photon energy. The dip is the lowest clear local minimum from 390 to 750 nm, and its place is only rough.", "These are the figures of the magnetic order that is given, and can change much with that order. The plasma energy and colour can be far off if the moments are false.", "The lowest plasmon is taken as the first energy at which ε₁ rises through zero with an ε₂ under 2, or under 5 if that zero is sharp. The strongest peak of energy loss can lie far higher. Over 8 eV ε₁ often grazes zero, so the plasmon can be many eV wide, and another zero could have counted. Its energy hasn't been tested against measurement.", "The remaining notes are on the crystal's structure and ground state.", "r²SCAN puts the magnetic metals Cr, Fe and Co too low in energy beside many of their compounds, so one that has been made can seem unstable, most of all where that element is among its competing phases.", "r²SCAN can give a metal moments that are too large, or that the real one lacks, and can choose the wrong order."], "structure": {"cell": {"a": 2.835, "c": 19.99}, "sites": [["Fe", "4e", 0, 0, 0.2874], ["Fe", "4e", 0, 0, 0.4289], ["Co", "2a", 0, 0, 0], ["Co", "4e", 0, 0, 0.142]], "relaxed_in": "r²SCAN", "starting_structure": "a calculated one from the Alexandria database"}, "values": {"unscreened_plasma_energy_of_free_electrons_eV": 6.69, "least_unscreened_plasma_energy_over_polarisations_eV": 6.4, "polarisation_of_plasmon_and_onset": "none, as they are those of the mean ε", "lowest_plasmon_eV": 8.85, "interband_onset_eV": null, "reflectance_percent": {"450 nm": 50, "550 nm": 50, "633 nm": 54, "650 nm": 55}, "permittivity_at_633_nm": {"ε1": -2.1, "ε2": 17}, "dip_in_reflectance": {"wavelength_nm": 530, "reflectance_percent": 49}, "interband_ε2": {"0.5 eV": 19, "0.75 eV": 12, "1 eV": 17, "1.25 eV": 22, "1.5 eV": 18, "2 eV": 16, "3 eV": 18, "5 eV": 4.7}, "plasmonic_quality_−ε1/ε2_at_633_nm": 0.12, "colour_CIELAB": {"L*": 76, "a*": 2, "b*": 0, "C*": 2}, "sunlight_absorbed_by_an_opaque_piece_percent": 38, "daylight_through_a_10_nm_film_percent": 26, "width_of_hyperbolic_range_eV": 0.0, "absorption_of_a_small_sphere_in_water_um2_per_um3": {"400 to 700 nm": 14, "700 to 1350 nm": 6.1}, "mean_interband_ε2_from_800_to_2500_nm": 17}, "ground_state": {"method": "r²SCAN", "program": "dft", "energy_above_hull_meV_per_atom": 7, "magnetic_order": "ferromagnetic"}, "notes_on_the_results": {"notes": ["The free electrons' plasma energy is 6.69 eV (6.8 across c and 6.4 along c). The mean ε₁ first rises through zero at 2.13 eV, but with an ε₂ of 16 that is too damped to count as a plasmon. The lowest zero that is sharp, or has little loss, is the plasmon at 8.85 eV. By axis, the lowest plasmons are: none under 8 eV (a zero at 2.13 eV is too damped) across c and 6.84 eV (a zero at 2.15 eV is too damped) along c.", "Up to 8 eV, the mean ε₂ of the transitions between bands has local peaks of 24 at 1.2 eV, 22 at 3.4 eV and 7.4 at 7.5 eV. It is already over 1 at 0.3 eV, the lowest energy that is looked at, so no onset is given. A clear window, in which it stays under 1 just above the plasmon, is looked for only where the plasmon lies under 5 eV.", "The absorption of a small sphere of it in water has no strong, clear peak between 0.5 and 5 eV, but rises to 102 μm² per μm³ by 5 eV. The sphere's plasmon needs ε₁ near −3.5 and a small ε₂.", "From 3.24 eV to 3.34 eV, ε₁ is negative for one polarisation and positive for another. But to count as hyperbolic it has to be larger in size than ε₂ in both, and no such range is 0.05 eV wide. Within that stretch it comes nearest at 3.29 eV, where ε is 0.74 + 21i across c and −0.85 + 22i along c."]}, "run_times": {"this_property": ["r²SCAN single point with independent-particle optics (7 atoms, 1,152 k-points, 132 bands, k·p interpolation between the k-points, spin-polarised): 4.2 min on 4 vCPUs (AMD EPYC)."]}}